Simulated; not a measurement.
{"material": "amorphous Ge₃₅Si₂₆Se₃₉", "nominal_atomic_percent": {"Ge": 35.0, "Se": 39.0, "Si": 26.0}, "how_its_cells_were_made": "A learned potential (a NEP) cooled 6 melts of about 100 atoms (starting temperature 1200 K) at 0.7 K/ps, under 0.3 GPa, and another, PET-MAD, annealed them. VASP, in r²SCAN+rVV10 without spin, then relaxed each glass's atoms and volume at 0 K. The melts were cooled under a load, which was chosen to bring six trial glasses near their measured densities. So fast a quench leaves more disorder than a real glass has, and the composition may really crystallise or unmix.", "cell": "Number 2 of 6. One cell's values scatter about the glass's.", "atoms_in_the_cell": {"Ge": 35, "Se": 39, "Si": 26}, "structure": {"method": "A learned potential's quench, last relaxed in r²SCAN+rVV10 by our DFT code.", "cubic_cell_side_angstrom": 13.632, "positions_angstrom": {"Ge": [[5.05, 0.03, 7.21], [6.23, 11.78, 11.06], [12.23, 10.0, 8.98], [7.12, 0.59, 8.63], [5.15, 7.99, 10.05], [8.4, 12.43, 12.04], [12.08, 13.37, 6.87], [3.95, 5.79, 13.36], [1.55, 5.25, 5.23], [2.7, 1.3, 1.76], [1.83, 11.2, 6.67], [1.31, 3.62, 1.6], [13.58, 11.85, 8.12], [12.41, 7.67, 7.98], [6.58, 6.39, 8.66], [12.45, 2.59, 4.24], [2.09, 6.15, 9.79], [9.36, 8.6, 12.64], [7.07, 7.86, 13.37], [5.42, 0.31, 10.34], [3.55, 0.13, 13.07], [0.45, 7.36, 6.12], [2.9, 0.87, 10.64], [3.59, 1.95, 6.2], [0.97, 10.98, 12.07], [5.1, 2.37, 2.11], [8.08, 6.87, 3.49], [8.6, 9.1, 10.22], [4.94, 11.55, 13.1], [13.35, 5.66, 9.06], [2.37, 8.72, 6.97], [9.98, 10.94, 9.39], [1.42, 12.53, 10.06], [7.81, 0.84, 13.31], [8.57, 12.26, 7.9]], "Se": [[10.52, 0.02, 1.74], [2.74, 8.49, 9.49], [12.83, 9.48, 11.2], [7.64, 2.94, 8.1], [1.62, 3.16, 11.62], [5.57, 2.67, 4.61], [13.3, 12.71, 13.49], [6.77, 12.51, 2.83], [5.47, 6.1, 3.11], [3.53, 9.58, 13.05], [8.08, 9.09, 6.35], [13.37, 9.14, 4.7], [5.65, 1.54, 12.5], [1.01, 2.22, 7.9], [2.09, 7.5, 2.36], [3.28, 0.36, 4.34], [4.52, 8.24, 6.02], [10.39, 11.09, 4.49], [0.27, 6.54, 12.8], [4.71, 3.49, 10.0], [9.17, 5.65, 1.58], [5.43, 11.67, 5.89], [12.6, 9.32, 1.12], [12.82, 3.03, 0.48], [6.4, 8.94, 1.87], [11.68, 3.51, 6.45], [10.35, 6.65, 7.24], [10.04, 5.67, 11.02], [3.02, 5.24, 7.74], [10.43, 3.26, 3.13], [9.35, 2.54, 12.65], [8.73, 0.88, 5.31], [8.16, 5.1, 5.37], [3.37, 11.97, 8.49], [1.78, 11.4, 2.68], [8.9, 10.88, 0.2], [11.39, 2.22, 9.96], [12.2, 6.12, 2.73], [10.52, 12.61, 11.04]], "Si": [[13.38, 4.33, 12.4], [11.94, 4.39, 10.56], [12.38, 1.85, 7.94], [6.85, 10.71, 7.41], [8.25, 4.39, 11.82], [4.95, 6.13, 6.89], [6.71, 11.03, 1.06], [3.3, 4.72, 11.35], [1.81, 5.87, 0.76], [6.86, 4.28, 9.84], [0.25, 4.3, 7.06], [7.44, 5.53, 0.16], [9.94, 12.72, 6.04], [4.89, 7.85, 12.44], [13.29, 11.45, 1.72], [5.97, 4.9, 5.07], [5.54, 4.65, 1.22], [13.52, 7.98, 2.75], [6.42, 9.95, 9.59], [11.77, 12.47, 3.24], [13.03, 0.18, 4.71], [7.19, 1.0, 1.98], [8.56, 7.76, 8.21], [1.5, 12.62, 4.62], [0.1, 4.52, 3.48], [9.25, 1.34, 3.13]]}}, "density": {"method": "The volume that VASP's r²SCAN+rVV10 gave after the learned potential's quench.", "known_error": "It was about 4% under the measured density in 32 chalcogenide glasses and films.", "g_per_cm3": 4.16}, "thermal_conductivity": {"method": "Calculated by the harmonic theory of Allen and Feldman, in r²SCAN+rVV10 without spin, by our plane-wave PAW DFT code. That relaxed the cell's atoms again at its volume, to 0.003 eV/Å, and found its force constants by perturbation theory, at 300 eV and Γ. They were interpolated to 4×4×4 wavevectors, with the long-ranged forces of the Born charges. A mode's diffusivity sums its couplings to the others by the heat flux, and we gave that sum's delta function a Gaussian's standard deviation of 0.53 meV, which is four spacings of the lower half of the modes. The modes have Bose–Einstein statistics, and the structure is frozen at every temperature. Anharmonicity, the long free paths of sound waves, any electrons' heat and a film's interfaces are left out.", "known_error": "It usually reads low, and it failed its check on changes. For about 35 chalcogenide glasses and films at room temperature, it gave a median of about 0.75 of the measured value, and 0.6 to 1.15 for eight in ten. Most bulk selenides read about 0.7, as did Ge₂Sb₂Te₅, the best-measured film, while one laboratory's films and two Te-rich glasses mostly read high. It followed the changes among bulk Ge–Ga–Se glasses, but among like tellurides it did worse than assuming none. Other temperatures are unchecked, and many such glasses soften or crystallise below 600 K.", "at_300_k_w_per_m_k": 0.233, "along_x_y_and_z_at_300_k_w_per_m_k": [0.217, 0.254, 0.228], "by_temperature_w_per_m_k": {"100 K": 0.198, "150 K": 0.217, "200 K": 0.226, "250 K": 0.23, "300 K": 0.233, "400 K": 0.236, "500 K": 0.237, "600 K": 0.238}}, "dielectric_response": {"method": "Perturbation theory in r²SCAN+rVV10 by our DFT code, on one shifted k-point, with the ions' part from the harmonic modes at Γ. One soft mode can dominate that part in a cell.", "known_error": "These weren't checked against measurements, and defect levels in a quenched cell's gap can inflate them. In 99 chalcogenide cells the electronic constant was a median 6% above that of a method in VASP, and the static one 9%. In this cell, the program warned that the k-points may be too few for this response.", "electronic_dielectric_constant": 11.4, "static_dielectric_constant": 15.5, "mean_born_charges_e": {"Ge": 0.79, "Se": -1.7, "Si": 1.49}}, "run_times": ["r²SCAN+rVV10 relaxation, perturbation theory with a field and Allen–Feldman sums in our DFT code (100 atoms): 728 s on 16 vCPUs (AMD EPYC)."]}